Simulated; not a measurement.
{"formula": "AcScO3", "space_group": "Imma", "property": "orbital make-up of the electronic states", "method": {"name": "r²SCAN, with Löwdin's projections of the states", "program": "our DFT code", "known_error": "In our tests on 61 crystals, our DFT code and VASP agreed within 0.05 eV on a centre and 1 point on a share nine times in ten, but another choice of orbitals often changes a share by 10 to 60% of itself, and typically moves a centre by 0.1 eV, or by 0.3 for an early metal's d and 0.7 for a metal's p."}, "notes": ["Our DFT code projects the states on free atoms' orbitals, made orthogonal by Löwdin's method, and our own script averages over energy, so counts and shares are approximate.", "A shell's centre is the mean energy of the middle 80% of its filled states, over all its element's atoms, and its marks are the means around their 10% and 90% points. Its count includes its share of the bonds, so a formally empty shell has one too.", "What a shell has below the lowest energy that is counted, as in the 2s bands of N, O and F, is left out, so its count can be short.", "Energies are from the valence-band top, and states are counted down to −12 eV. A shell may have gaps between its marks, so its centre is a mean and needn't be a level. Weight in a distant band can pull a mark far out, and the centre too.", "The shares of the highest filled and the lowest empty state are means over any states that are degenerate with them. Those within 0.3 eV can differ, since a flatter band nearby can outweigh that state.", "The rest of the states lies in shells that aren't named, such as most elements' outer s, or in no orbital, as between the atoms. Most metals' empty p shells aren't projected on, so their neighbours' counts and shares take in part of that weight.", "The d shells of Sc and Ac are wide enough to take in part of the neighbours' states, so their weight in the filled states can be too high.", "The f shell of Ac is empty in the free atom, so its count is mixed in from other states, and its weight in the filled states depends much on the projection.", "r²SCAN puts the empty f levels of Ac too low, so their share of the lowest empty states can be too high.", "The values leave out spin–orbit coupling.", "The remaining notes are on the crystal's structure and ground state.", "The gap in r²SCAN is typically 20 to 30% too narrow, by our tests."], "structure": {"cell": {"a": 5.786, "b": 8.199, "c": 5.847}, "sites": [["Sc", "4a", 0, 0, 0], ["Ac", "4e", 0, 0.25, 0.4903], ["O", "4e", 0, 0.25, 0.9149], ["O", "8g", 0.25, 0.0478, 0.25]], "relaxed_in": "r²SCAN", "starting_structure": "a calculated one from the Alexandria database"}, "values": {"filled_shells": {"Sc 3d": {"electrons_per_atom": 1.2, "centre_eV": -2.23, "lower_mark_eV": -3.1, "upper_mark_eV": -1.1}, "Ac 6d": {"electrons_per_atom": 1.1, "centre_eV": -2.16, "lower_mark_eV": -3.2, "upper_mark_eV": -0.9}, "Ac 5f": {"electrons_per_atom": 0.4, "centre_eV": -1.61, "lower_mark_eV": -3.0, "upper_mark_eV": -0.6}, "O 2p": {"electrons_per_atom": 4.8, "centre_eV": -1.62, "lower_mark_eV": -2.9, "upper_mark_eV": -0.4}}, "shares_within_0.3_eV_of_the_valence_band_top_percent": {"O 2p": 92, "Ac 6d": 2, "Sc 3d": 1, "Ac 5f": 1, "the rest": 4}, "shares_within_0.3_eV_of_the_conduction_band_bottom_percent": {"Sc 3d": 79, "Ac 6d": 13, "Ac 5f": 4, "O 2p": 2, "the rest": 2}, "shares_of_the_highest_filled_state_percent": {"O 2p": 97, "the rest": 2}, "shares_of_the_lowest_empty_state_percent": {"Sc 3d": 79, "Ac 6d": 17, "O 2p": 1, "the rest": 3}}, "ground_state": {"method": "r²SCAN", "program": "our DFT code", "energy_above_hull_meV_per_atom": 0, "magnetic_order": "none"}, "run_times": {"this_property": ["Our DFT code, r²SCAN single point with density of states (10 atoms, 6×6×6 k-mesh, 12×12×12 k-mesh for the density of states): 17 s on 16 vCPUs (AMD EPYC)."]}}